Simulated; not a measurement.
{"formula": "CaPbMo2O8", "space_group": "P-3m1", "property": "orbital make-up of the electronic states", "method": {"name": "r²SCAN, with Löwdin's projections of the states", "program": "our DFT code", "known_error": "In our tests on 61 crystals, our DFT code and VASP agreed within 0.05 eV on a centre and 1 point on a share nine times in ten, but another choice of orbitals often changes a share by 10 to 60% of itself, and typically moves a centre by 0.1 eV, or by 0.3 for an early metal's d and 0.7 for a metal's p."}, "notes": ["Our DFT code projects the states on free atoms' orbitals, made orthogonal by Löwdin's method, and our own script averages over energy, so counts and shares are approximate.", "A shell's centre is the mean energy of the middle 80% of its filled states, over all its element's atoms, and its marks are the means around their 10% and 90% points. Its count includes its share of the bonds, so a formally empty shell has one too.", "What a shell has below the lowest energy that is counted, as in the 2s bands of N, O and F, is left out, so its count can be short.", "Energies are from the valence-band top, and states are counted down to −12 eV, or −17 for Pb 6s. A shell may have gaps between its marks, so its centre is a mean and needn't be a level. Weight in a distant band can pull a mark far out, and the centre too.", "The shares of the highest filled and the lowest empty state are means over any states that are degenerate with them. Those within 0.3 eV can differ, since a flatter band nearby can outweigh that state.", "The rest of the states lies in shells that aren't named, such as most elements' outer s, or in no orbital, as between the atoms. Most metals' empty p shells aren't projected on, so their neighbours' counts and shares take in part of that weight.", "The empty d shell of Ca is projected on for the shares, and not for the counts.", "The d shell of Ca is wide enough to take in part of the neighbours' states, so its weight in the filled states can be too high.", "These states are calculated without spin–orbit coupling, which would split Pb 6p.", "The remaining notes are on the crystal's structure and ground state.", "In a wide-gap oxide of Ti, V, Nb, Ta, Mo or W, the gap in r²SCAN is typically 0 to 15% below the measured edge of absorption, by our tests.", "With spin–orbit coupling a gap in r²SCAN is usually too narrow, so it needn't be nearer the real one than the gap without."], "structure": {"cell": {"a": 5.917, "c": 7.066}, "sites": [["Ca", "1a", 0, 0, 0], ["Pb", "1b", 0, 0, 0.5], ["Mo", "2d", "1/3", "2/3", 0.2992], ["O", "2d", "1/3", "2/3", 0.5436], ["O", "6i", 0.1675, 0.8325, 0.2228]], "relaxed_in": "r²SCAN", "starting_structure": "a calculated one from the Alexandria database"}, "values": {"filled_shells": {"Pb 6s": {"electrons_per_atom": 1.9, "centre_eV": -5.27, "lower_mark_eV": -6.8, "upper_mark_eV": -0.5}, "Pb 6p": {"electrons_per_atom": 0.7, "centre_eV": -3.15, "lower_mark_eV": -4.4, "upper_mark_eV": -1.3}, "Mo 4d": {"electrons_per_atom": 3.4, "centre_eV": -3.7, "lower_mark_eV": -4.3, "upper_mark_eV": -2.9}, "O 2p": {"electrons_per_atom": 4.8, "centre_eV": -2.03, "lower_mark_eV": -4.0, "upper_mark_eV": -0.7}}, "shares_within_0.3_eV_of_the_valence_band_top_percent": {"O 2p": 80, "Pb 6s": 14, "Mo 4d": 1, "the rest": 3}, "shares_within_0.3_eV_of_the_conduction_band_bottom_percent": {"Mo 4d": 47, "Pb 6p": 29, "O 2p": 18, "Ca 3d": 2, "the rest": 5}, "shares_of_the_highest_filled_state_percent": {"O 2p": 78, "Pb 6s": 18, "the rest": 4}, "shares_of_the_lowest_empty_state_percent": {"Mo 4d": 50, "Pb 6p": 29, "O 2p": 15, "Ca 3d": 3, "the rest": 3}}, "ground_state": {"method": "r²SCAN", "program": "our DFT code", "energy_above_hull_meV_per_atom": 85, "magnetic_order": "none"}, "run_times": {"this_property": ["Our DFT code, r²SCAN single point with density of states, 2 runs (12 atoms, 100 k-points, 968-point k-mesh for the density of states): 6 s each on 16 vCPUs (AMD EPYC).", "Of these, the runs added for the analysis of the shells (methods run: r²SCAN) used 96 vCPU-seconds.", "Of these, the runs added for the analysis of the band edges (methods run: r²SCAN) used 96 vCPU-seconds.", "A calculation may also rest on runs that weren't added for it."]}}